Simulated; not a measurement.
{"formula": "Sc2NpO6", "space_group": "P4_2/mnm", "property": "magnetic ground state among collinear orders", "method": {"name": "r²SCAN+U (U = 1 eV on Np)", "program": "dft", "known_error": "Our tests don't give its error for the magnetic order of a compound of Np or Pu, and it can choose the wrong order, or give one to a crystal that really has none."}, "notes": ["The moments are spins alone, and a site's is that within a sphere whose radius is about 0.4 of its atom's shortest bond.", "A label such as O1 counts that element's sites, in the structure's order.", "The values with spin–orbit coupling rest on a further run, with no atom moved and the spins started along c. All the others leave it out. A small change in an actinide's spin doesn't show that the coupling matters little.", "The moments on neptunium are the spins alone, without the orbital moment, which opposes the spin and is usually as large or larger. The real moments on neptunium, and their order, may be quite different, or they may vanish.", "With spin–orbit coupling a gap in r²SCAN+U is usually too narrow, so it needn't be nearer the real one than the gap without."], "caution": "Some of these results are doubtful; see the notes after them.", "structure": {"cell": {"a": 4.855, "c": 9.746}, "sites": [["Sc", "4e", 0, 0, 0.3354], ["Np", "2a", 0, 0, 0], ["O", "4f", 0.3038, 0.3038, 0], ["O", "8j", 0.3093, 0.3093, 0.3369]], "relaxed_in": "r²SCAN+U (U = 1 eV on Np)", "starting_structure": "a calculated one from the Alexandria database"}, "values": {"magnetic_order": "antiferromagnetic", "kind_of_order_is_decided_in_this_method": true, "net_moment_μB_per_formula_unit": 0.0, "site_moments_μB": {"Np": [1.06, -1.06], "O1": [0.04, -0.04], "O2": [0.05, -0.05]}, "with_spin_orbit": {"sizes_of_spin_moments_μB": {"Np": 0.98}}, "without_it_on_the_same_k_points": {"sizes_of_spin_moments_μB": {"Np": 1.06}}, "list_of_orders": [{"order": "the ground state's order (spins opposed in half of the Np–Np pairs at 4.86 Å and half at 5.96 Å)", "energy_meV_per_magnetic_atom": -0.6}, {"order": "parallel spins", "energy_meV_per_magnetic_atom": 0}, {"order": "spins opposed in all of the Np–Np pairs at 4.86 Å and half at 5.96 Å", "energy_meV_per_magnetic_atom": 0.1}, {"order": "spins opposed in none of the Np–Np pairs at 4.86 Å and half at 5.96 Å", "energy_meV_per_magnetic_atom": 0.3}]}, "ground_state": {"method": "r²SCAN+U", "program": "dft", "energy_above_hull_meV_per_atom": 0}, "notes_on_the_results": {"notes": ["By their coarse meshes of k-points, the list's energies can be several meV off.", "Spins are opposed in half of the Np–Np pairs at 4.86 Å and in half at 5.96 Å. The spins form (100) layers 2.4 Å apart, two up and two down.", "This is the lowest state found from six collinear starts. The list's distances and energies, per Np, are from rougher runs with fewer k-points, on the structure relaxed from parallel spins. With the full k-points, and relaxed only where that promised a gain, this state lies 0.6 meV per Np below parallel spins. Relaxing this order promised next to no gain, so its structure is the one to which the parallel start relaxed. The list leaves out further states, from +0.6 up.", "The electrons with a U may settle in several states, and this is the lowest that a search found in this cell.", "The ground state's band edges weren't searched for again with spin–orbit coupling, so its gap with that may be too wide."]}}